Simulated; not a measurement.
{"formula": "As2S2.688Se0.312", "space_group": "P2_1/c", "property": "random alloy", "of": {"alloy": "As2(S1-xSex)3", "x": 0.104}, "method": {"name": "r²SCAN+rVV10 on a special quasirandom cell of 80 atoms, at 0 K and without the entropy of mixing; the gap is HSE06's without spin–orbit coupling, self-consistent on one k-point, plus what a dense mesh adds in the end members, and with degenerate band edges averaged", "program": "The DFT code, and icet 4.0 for the arrangement", "known_error": "In our tests on 150 semiconductors to which it gave 1 to 4 eV, HSE06 missed the measured gap by 0.3 eV on average, and was up to about 1 eV too narrow in ionic ones; in 15 alloys, mostly of tetrahedral semiconductors, its bowing was 0.2 eV off on average."}, "notes": ["A point with no name holds a band edge of an end member, and in the alloy may lie on a valley's slope.", "The distances are means over each shared site's 2 nearest atoms.", "Se could take 3 kinds of site, and which it prefers wasn't sought.", "Coordinates of k are in the reciprocal axes of the conventional cell."], "structure": {"cell": {"a": 4.282, "b": 9.693, "c": 12.261, "beta": 110.03}, "sites": [["As", "4e", 0.1015, 0.307, 0.2342], ["As", "4e", 0.3788, 0.1791, 0.0126], [{"S": 0.896, "Se": 0.104}, "4e", 0.0579, 0.7054, 0.1225], [{"S": 0.896, "Se": 0.104}, "4e", 0.1705, 0.1017, 0.152], [{"S": 0.896, "Se": 0.104}, "4e", 0.3845, 0.6225, 0.9011]], "relaxed_in": "r²SCAN+rVV10", "starting_structure": "one between the relaxed As2S3 and As2Se3, both begun in the structure of As2S3, which is a measured one from the Crystallography Open Database"}, "values": {"band_gap_eV": 2.62, "band_gap_with_spin_orbit_eV": 2.62, "gap_type": "indirect", "valence_top_at": "zone-boundary point k = (0.5, 0, 0)", "conduction_bottom_at": "near k = (0.07, 0.29, −0.31)", "least_direct_gap_eV": 2.88, "gaps_to_the_conduction_edge_at_other_points_eV": {"Γ": 2.65, "near k = (0.23, 0.31, −0.28)": 2.71}, "bowing_at_this_x_eV": 0.32, "end_members_gaps_in_this_structure_eV": {"As2S3": 2.72, "As2Se3": 2.01}, "mixing_energy_meV_per_atom": 0.6, "interaction_parameter_eV_per_shared_site": 0.011, "formation_energy_eV_per_atom": -0.168, "density_g_per_cm3": 3.62, "volume_Å3_per_atom": 23.91, "volume_above_vegards_law_percent": 0.1, "mean_nearest_neighbour_distances_Å": {"As–S": 2.28, "As–Se": 2.42}}, "ground_state": {"method": "r²SCAN+rVV10", "program": "dft", "energy_above_hull_meV_per_atom": 4}, "notes_on_the_results": {"notes": ["Among measured and predicted phases the hull is of As2S3 (P2_1/c) and As2SeS2 (P2_1/c), and lies 3 meV per atom below the end members in this structure, from which the mixing energy is taken.", "The structure is the supercell's average, in As2S3's symmetry, and the atoms lie up to 0.16 Å from its sites. A learned potential took the relaxation's first steps, and DFT finished it.", "The formation energy is relative to grey As, orthorhombic S₈ and trigonal Se."]}, "run_times": {"this_property": ["r²SCAN+rVV10 single point, 2 runs (20 atoms, 20 k-points, spin-polarised): 8 to 9 s each on 16 vCPUs (AMD EPYC).", "r²SCAN+rVV10 relaxation, 4 runs (20 atoms): from 6 s (84 k-points, 2 steps) to 18 s (20 k-points, 10 steps) on 16 vCPUs (AMD EPYC), summing to 44 s.", "r²SCAN+rVV10 single point with band energies, 3 runs (20 atoms, 20 k-points): from 9 s (bands at 37 k-points) to 14 s (bands at 72 k-points) on 16 vCPUs (AMD EPYC), summing to 34 s.", "The learned potential PET-MAD, first guess at the structure, which DFT may not use (20 atoms): 16 s on 4 vCPUs (Intel Xeon).", "r²SCAN+rVV10 single point, 2 runs (20 atoms, spin-polarised): 15 s (20 k-points) and 20 s (16 k-points) on 16 vCPUs (Intel Xeon).", "r²SCAN+rVV10 single point, 2 runs (20 atoms, 32 k-points): 19 to 26 s each on 4 vCPUs (Intel Xeon).", "r²SCAN+rVV10 relaxation, 5 runs: from 10 s (20 atoms, 12 k-points, 6 steps) to 2.1 min (80 atoms, 2×2×2 k-mesh, 8 steps) on 16 vCPUs (Intel Xeon), summing to 3.3 min.", "r²SCAN+rVV10 single point with band energies, 4 runs: from 12 s (20 atoms, 20 k-points, bands at 30 k-points) to 50 s (80 atoms, 1 k-point, bands at 7 k-points) on 16 vCPUs (Intel Xeon), summing to 1.9 min.", "r²SCAN+rVV10 single point with band energies, 2 runs (20 atoms, 4 k-points, bands at 5 k-points): 11 to 27 s each on 4 vCPUs (Intel Xeon).", "The learned potential PET-MAD, relaxations of the shaken end members, with the choice of their supercell (80 atoms): 78 s on 4 vCPUs (Intel Xeon).", "HSE06 single point with band energies, 3 runs (20 atoms, bands at 5 k-points): from 27 s (24 k-points) to 72 s (4 k-points) on 16 vCPUs (Intel Xeon), summing to 2.4 min.", "HSE06 single point with band energies (20 atoms, 45 k-points, bands at 5 k-points): 42 s on 32 vCPUs (Intel Xeon).", "icet and the learned potential PET-MAD, search for a special quasirandom structure, and its relaxation to start DFT from (80 atoms): 55 s on 4 vCPUs (Intel Xeon).", "r²SCAN+rVV10+SOC single point with band energies, 2 runs (20 atoms, 4 k-points, bands at 5 k-points): 8 to 15 s each on 16 vCPUs.", "HSE06 single point with unfolded bands (80 atoms, 1 k-point, bands at 5 k-points): 49 min on 16 vCPUs (Intel Xeon).", "Together these used 16 vCPU-hours.", "Its runs, timed or not, include those on its pure end members."]}}